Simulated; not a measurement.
{"material": "amorphous In₇₇Zn₂₃ oxide", "nominal_atomic_percent": {"In": 32.29, "O": 58.07, "Zn": 9.64}, "how_its_cells_were_made": "The learned potential PET-MAD-S 1.6 cooled 6 melts of about 99 atoms (starting temperature 3100 to 3600 K) at 69 to 79 K/ps, with its pressure corrected to DFT's, to 45% of their starting temperature, and then to 300 K in a few ps. VASP, in r²SCAN+rVV10 without spin, then relaxed each glass's atoms and volume at 0 K. Springs kept the hot anions from pairing. So fast a quench leaves more disorder than a real glass has, and the composition may really crystallise or unmix.", "cell": "Number 3 of 6. One cell's values scatter about the glass's.", "atoms_in_the_cell": {"In": 32, "O": 58, "Zn": 10}, "structure": {"method": "A learned potential's quench, last relaxed in r²SCAN+rVV10 by our DFT code.", "cubic_cell_side_angstrom": 10.879, "positions_angstrom": {"In": [[5.17, 7.29, 0.85], [0.58, 3.36, 6.8], [3.27, 8.69, 7.26], [6.9, 1.42, 8.62], [10.34, 9.95, 10.64], [6.03, 5.05, 3.41], [9.55, 10.51, 3.25], [3.38, 7.39, 3.68], [1.24, 2.02, 1.07], [8.49, 4.38, 8.28], [9.5, 9.07, 6.92], [1.16, 0.55, 5.05], [9.03, 4.56, 1.9], [0.49, 4.95, 10.36], [4.11, 0.94, 6.62], [6.14, 3.75, 0.45], [7.06, 0.2, 5.52], [5.5, 3.75, 6.14], [3.88, 1.95, 3.33], [0.58, 7.32, 1.83], [2.19, 10.1, 2.14], [8.39, 6.78, 10.38], [1.07, 4.24, 3.93], [7.97, 7.71, 3.06], [5.46, 5.72, 8.84], [6.31, 8.96, 8.31], [3.1, 4.83, 1.38], [4.38, 0.58, 10.46], [5.46, 9.84, 3.01], [7.28, 10.07, 0.45], [6.17, 7.13, 5.86], [1.68, 0.2, 8.65]], "O": [[4.71, 5.33, 10.78], [7.31, 5.83, 1.86], [0.44, 0.93, 10.27], [9.0, 0.23, 1.0], [2.64, 7.48, 5.65], [3.89, 8.76, 1.84], [4.83, 5.53, 5.16], [1.16, 4.42, 8.47], [5.34, 10.1, 6.73], [6.14, 1.86, 6.79], [7.41, 4.89, 10.01], [2.95, 0.17, 3.95], [5.04, 3.43, 2.25], [3.25, 9.7, 9.41], [8.62, 8.83, 10.22], [1.09, 9.01, 0.57], [5.67, 0.84, 3.99], [2.25, 3.58, 10.79], [7.64, 6.36, 4.58], [9.44, 4.04, 6.48], [3.03, 0.88, 1.13], [0.34, 2.47, 4.85], [9.82, 5.9, 8.97], [8.51, 1.27, 4.21], [2.41, 10.5, 6.65], [9.85, 4.66, 3.79], [1.88, 6.4, 0.26], [5.74, 0.27, 1.31], [7.68, 8.08, 7.06], [4.47, 6.11, 2.43], [1.88, 7.5, 8.3], [10.64, 9.92, 8.49], [8.23, 0.03, 7.3], [7.67, 9.63, 4.02], [1.55, 8.48, 3.35], [6.97, 3.52, 4.47], [10.37, 7.22, 6.19], [6.28, 7.47, 9.92], [2.26, 3.16, 2.62], [9.75, 8.49, 2.45], [5.59, 2.34, 9.95], [1.41, 5.0, 5.84], [10.58, 9.9, 5.21], [7.79, 2.88, 1.48], [10.46, 3.4, 0.76], [3.77, 2.6, 5.41], [4.06, 4.54, 7.75], [8.75, 2.31, 9.11], [6.23, 10.57, 9.56], [4.94, 7.43, 7.58], [9.97, 6.13, 0.82], [6.66, 8.51, 1.68], [6.77, 5.1, 7.27], [5.23, 8.23, 4.32], [3.36, 1.53, 8.62], [1.79, 5.87, 2.89], [0.55, 1.39, 7.27], [0.49, 0.5, 2.62]], "Zn": [[2.19, 8.07, 10.09], [9.05, 3.0, 4.8], [9.8, 0.92, 8.11], [0.82, 8.15, 5.09], [6.97, 2.02, 3.06], [3.14, 5.65, 6.37], [9.3, 5.77, 5.41], [0.55, 6.3, 7.65], [9.15, 2.03, 0.21], [2.98, 3.47, 8.98]]}}, "density": {"method": "The volume that VASP's r²SCAN+rVV10 gave after the learned potential's quench.", "known_error": "It was 4% from the measured density (root mean square) in 45 oxide glasses and dense films.", "g_per_cm3": 6.78}, "thermal_conductivity": {"method": "Calculated by the harmonic theory of Allen and Feldman, in r²SCAN+rVV10 without spin, by our plane-wave PAW DFT code. That relaxed the cell's atoms again at its volume, to 0.003 eV/Å, and found its force constants by perturbation theory, at 500 eV and Γ. They were interpolated to 4×4×4 wavevectors, with the long-ranged forces of the Born charges. A mode's diffusivity sums its couplings to the others by the heat flux, and we gave that sum's delta function a Gaussian's standard deviation of 0.98 meV, which is four spacings of the lower half of the modes. The modes have Bose–Einstein statistics, and the structure is frozen at every temperature. Anharmonicity, the long free paths of sound waves, any electrons' heat and a film's interfaces are left out.", "known_error": "It usually reads low, and it failed its check on films. For about 55 bulk oxide glasses at room temperature, it gave a median 0.8 of the measured value, and 0.65 to 1.1 for eight in ten. About a quarter of those were measured as diffusivities, which we multiplied by our own heat capacities. For 19 oxide and nitride films the median was 0.8 too, but that range was 0.5 to 1.6, and it predicted the changes between one laboratory's films no better than assuming none. In–Zn and In–Ga–Zn oxides read 0.45 to 0.75, and no oxide of Hf or Zr could be checked. Other temperatures are nearly unchecked, and the cold values can be much lower still, as Si₃N₄'s was at 100 K.", "cautions": ["Some of these results are doubtful; see the notes after them."], "at_300_k_w_per_m_k": 0.858, "along_x_y_and_z_at_300_k_w_per_m_k": [0.851, 0.849, 0.874], "by_temperature_w_per_m_k": {"100 K": 0.489, "150 K": 0.64, "200 K": 0.743, "250 K": 0.811, "300 K": 0.858, "400 K": 0.913, "500 K": 0.942, "600 K": 0.959}, "notes_on_the_results": {"cautions": ["In this cell, the Bragg reflections are near or over our limit for a glass, so there may be some crystalline order."]}}, "dielectric_response": {"method": "Perturbation theory in r²SCAN+rVV10 by our DFT code, on a shifted 2×2×2 mesh, with the ions' part from the harmonic modes at Γ. One soft mode can dominate that part in a cell.", "known_error": "These weren't themselves checked against measurements. In 356 oxide cells both constants were a median 2% above those of a method in VASP, whose static constant erred by about 25% against measured oxides. That one was 1.6 to 1.8 times too high for five of nine films with much La or Zr, and only 0.4 to 0.6 of the four highest measured constants, those of Nb₂O₅, SrTa₂O₆, LaLuO₃ and a bismuth borate.", "electronic_dielectric_constant": 4.57, "static_dielectric_constant": 17.0, "mean_born_charges_e": {"In": 3.24, "O": -2.17, "Zn": 2.2}}, "run_times": ["r²SCAN+rVV10 relaxation, perturbation theory with a field and Allen–Feldman sums in our DFT code (100 atoms): 611 s on 16 vCPUs (AMD EPYC)."]}